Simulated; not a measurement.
{"material": "amorphous SiO₂/largely crystalline HfO₂ with an oxide layer of 50% Dy and 50% Po", "family": "dipole layers between amorphous silica and largely crystalline hafnia", "design": {"dopant": "Dy", "codopant": "Po", "share": 50}, "added_cations_1e14_per_cm2": {"Dy": 3.63, "Po": 3.63}, "method": "Learned potentials made this structure. NEP89 quenched the two films, and PET-MAD relaxed them, and then, with every mass set to 25 u, melted the middle of the stack at 5000 K, held it at 3200 K for 4.5 ps, cooled it to 1400 K in 9 ps and then to 100 K, and relaxed it. r²SCAN in our DFT code at 500 eV (PAW, Γ point, dipole correction) then relaxed it for up to 12 steps, towards 0.12 eV/Å. Atoms tagged 0 stayed where the potentials put them, and those tagged 2 moved as one body. The undoped stacks' and crystalline oxides' values were calculated beforehand in our DFT code, with the same PAW files. A threshold shift is the vacuum step of a blank, which is the same stack with a layer of HfO₂, less this stack's. The learned potential is poor for open 4f shells, so it melted Y in place of Dy, and only the DFT relaxation tells the two apart. There Dy is trivalent, with its 4f electrons held in the core, so their levels are left out of the gap.", "check_against_measurements": "This method missed its check: for six elements, differences between mean shifts were 0.32 V off, where 0.25 was allowed and predicting no change gives 0.44. That supports a large change's direction, and not its size. The other quantities are unchecked. Measured with Dy alone, in other stacks: about −0.25 V from a 1 nm cap, of which an unknown share reached the interface (Van Elshocht et al., Journal of Vacuum Science and Technology B 27, 209, 2009). No measured shift was compared for Po.", "limits": "There is no silicon channel, gate metal or fixed charge, and the layer was put at the interface by hand. The potentials have no explicit long-range electrostatics. PET-MAD's energies favour large dipoles more than r²SCAN's do, so it probably exaggerates differences between layers. The slab's free faces can set its gap. The melt's height is fixed by an assumed volume for each oxide, which the added thickness mostly repeats.", "note": "This is one small glass. Its step scatters from glass to glass by 0.6 to 1.2 V, depending on the layer, so only the mean of many is a prediction. A state's shares are as our DFT code divides it among the atoms, and another division would give other shares.", "caution": "Some of these results are doubtful; see the notes after them.", "zero_of_the_shifts": "The blank only adds HfO₂ to HfO₂, which should shift nothing, yet its vacuum step lies 0.26 ± 0.05 V from that of the stack with no layer, for an unknown cause. So the zero of these shifts is unsure by about that much, and those from the blank were mostly more negative than the measured ones.", "threshold_shift_of_all_cells_V": {"mean": -0.681, "standard_error": 0.073, "cells": 126, "mean_from_the_stack_with_no_layer": -0.402}, "r2SCAN": {"vacuum_step_hafnia_less_silica_eV": -0.124, "slab_gap_eV": 3.322, "highest_filled_state_shares": {"O": 0.95, "Si": 0.0, "Hf": 0.05, "Po": 0.0, "Dy": 0.0}, "lowest_empty_state_shares": {"O": 0.48, "Si": 0.03, "Hf": 0.02, "Po": 0.45, "Dy": 0.03}, "threshold_shift_V": -1.494, "largest_force_left_eV_per_angstrom": 0.061, "dopants": {"Dy": {"effective_coordination_number": 4.83, "oxygen_bond_angstrom": 2.248, "share_of_its_oxygens_on_Si": 0.44, "share_of_its_oxygens_on_Hf": 0.39}, "Po": {"effective_coordination_number": 3.6, "oxygen_bond_angstrom": 2.078, "share_of_its_oxygens_on_Si": 0.13, "share_of_its_oxygens_on_Hf": 0.6}}, "Si_O_Si_bridges": 43, "oxygens_on_one_Si": 10, "O_O_bonds": 0}, "structure_from_the_learned_potentials": {"cell_angstrom": [10.5, 10.5, 29.0], "elements": "O O O O Si O Si O O O O O Si O O Si Si Si O Si Si O O O Si O Si O O Si O O O Si O O O O O Si Si O O Si O O O O O Si Si O O O O O O Si Si O Si O O O Si Si O O Si O O Si O O Hf Hf O O O O O O O O O Hf Hf O Hf O Hf Hf Hf Hf O O Hf O Hf O O O O O O O O Hf Hf O Hf Hf Hf O O O Hf O O O O O O Hf O Hf O O O O O O Hf Hf O O O Hf O O O O Hf Hf O Po O O O Po Dy Po Dy O O Dy O O O O Dy O O Po O O", "tags": "1011000011011110101110010000111011011111000100010111010000001110010100101121121211222112121112222122121112122222112222212112111112122121111222121111111111111111111111", "positions_angstrom": [[3.144, 8.114, 9.961], [8.443, 6.073, 7.608], [6.059, 4.976, 12.177], [5.246, 1.252, 9.238], [9.724, 2.888, 8.089], [2.887, 0.908, 7.794], [4.263, 3.494, 6.762], [10.034, 6.24, 5.598], [0.775, 9.231, 9.911], [3.504, 1.954, 16.335], [4.219, 4.968, 6.095], [9.95, 6.53, 10.003], [3.717, 1.728, 8.973], [3.549, 4.018, 12.258], [5.268, 3.659, 18.446], [7.697, 0.242, 5.619], [0.754, 5.998, 10.847], [8.454, 5.959, 5.975], [7.34, 1.051, 11.048], [7.514, 3.854, 15.923], [4.442, 5.361, 12.081], [3.634, 6.554, 7.956], [2.22, 6.694, 5.792], [0.613, 4.692, 11.725], [1.938, 1.7, 6.707], [7.77, 4.581, 5.384], [6.352, 8.117, 5.879], [4.83, 7.526, 5.734], [7.679, 5.333, 9.984], [6.044, 0.386, 10.355], [8.157, 3.397, 11.547], [3.028, 2.708, 6.006], [8.917, 8.846, 8.788], [8.995, 5.602, 9.061], [8.655, 2.882, 6.902], [9.224, 2.023, 9.421], [3.889, 6.418, 13.194], [8.113, 6.983, 14.76], [2.981, 1.513, 10.463], [8.66, 2.0, 10.964], [7.491, 9.409, 8.262], [9.236, 10.458, 5.175], [0.541, 7.594, 7.693], [1.922, 8.61, 10.874], [6.641, 9.567, 5.146], [3.904, 3.24, 8.354], [10.012, 4.357, 8.724], [6.611, 9.608, 9.592], [6.643, 8.289, 7.461], [3.33, 6.548, 9.523], [7.558, 4.904, 11.565], [2.44, 9.761, 11.86], [7.672, 0.173, 7.253], [5.057, 1.798, 20.268], [0.144, 10.117, 7.46], [0.609, 8.67, 5.292], [5.844, 3.1, 6.591], [0.024, 8.908, 8.541], [0.727, 7.261, 6.092], [7.322, 1.73, 5.067], [8.946, 5.809, 14.067], [1.922, 5.789, 9.737], [0.058, 6.016, 14.317], [1.306, 0.767, 5.535], [0.179, 10.134, 5.83], [3.461, 0.528, 11.774], [0.671, 2.4, 7.508], [8.55, 5.793, 12.478], [3.73, 6.478, 6.359], [7.495, 7.1, 5.333], [4.972, 0.021, 11.509], [7.357, 3.101, 5.973], [7.488, 5.512, 19.99], [2.415, 8.767, 16.004], [7.442, 7.147, 23.505], [1.197, 3.691, 19.741], [7.878, 5.097, 16.916], [8.59, 1.897, 23.933], [7.597, 8.951, 20.102], [8.916, 3.648, 22.12], [7.764, 7.374, 18.139], [5.995, 9.016, 16.077], [3.339, 5.393, 23.93], [0.942, 3.644, 21.927], [0.903, 8.896, 23.886], [6.63, 0.327, 16.238], [3.871, 1.988, 18.521], [8.591, 8.895, 23.933], [6.699, 3.541, 19.863], [6.19, 3.649, 21.92], [6.325, 7.219, 19.777], [6.336, 0.095, 19.748], [1.188, 7.067, 19.798], [7.442, 3.647, 23.506], [3.345, 8.9, 23.929], [6.149, 8.898, 23.874], [4.781, 8.899, 22.4], [10.269, 7.253, 18.363], [10.033, 8.898, 22.411], [3.344, 1.898, 23.929], [2.339, 5.37, 20.151], [3.661, 3.647, 22.112], [2.243, 8.875, 19.616], [7.892, 10.476, 17.925], [2.576, 6.868, 18.16], [3.666, 7.148, 22.12], [7.595, 1.653, 19.875], [4.781, 1.899, 22.4], [7.445, 0.146, 23.506], [0.9, 1.899, 23.888], [10.033, 1.898, 22.412], [2.195, 3.646, 23.51], [9.08, 8.897, 18.748], [10.377, 10.457, 18.261], [8.914, 7.15, 22.115], [6.145, 5.398, 23.877], [2.195, 7.147, 23.51], [6.192, 7.146, 21.918], [0.944, 7.15, 21.926], [0.499, 10.162, 14.254], [3.665, 0.15, 22.113], [4.998, 5.53, 20.335], [1.403, 2.662, 14.552], [2.2, 0.147, 23.511], [2.559, 0.303, 18.024], [8.994, 5.555, 18.603], [8.514, 3.586, 18.878], [5.381, 0.596, 17.958], [10.345, 1.926, 20.05], [0.897, 5.402, 23.878], [4.406, 5.907, 10.521], [8.587, 5.4, 23.929], [4.778, 5.397, 22.402], [3.855, 5.299, 18.724], [6.149, 1.9, 23.873], [5.064, 8.89, 20.178], [10.276, 5.422, 20.32], [9.086, 1.735, 18.281], [3.2, 1.366, 13.094], [8.918, 0.147, 22.12], [0.943, 0.146, 21.931], [6.192, 0.146, 21.92], [1.226, 0.205, 19.771], [10.029, 5.4, 22.405], [10.342, 8.912, 20.346], [3.446, 8.76, 17.81], [2.39, 5.08, 15.659], [2.369, 1.892, 19.979], [1.259, 7.363, 11.732], [0.586, 4.072, 15.917], [2.15, 6.863, 14.452], [9.292, 10.144, 13.317], [1.677, 2.974, 12.386], [0.305, 4.555, 18.061], [0.217, 2.14, 16.939], [1.593, 0.71, 15.938], [7.767, 2.383, 16.588], [9.782, 1.383, 12.021], [2.714, 3.669, 18.293], [8.238, 0.174, 14.879], [6.604, 6.959, 16.262], [5.949, 4.176, 15.52], [8.508, 4.262, 14.639], [4.375, 2.879, 14.743], [5.69, 1.393, 14.797], [5.198, 6.755, 18.054]]}, "structure_after_r2SCAN": {"cell_angstrom": [10.5, 10.5, 29.0], "elements": "O O O O Si O Si O O O O O Si O O Si Si Si O Si Si O O O Si O Si O O Si O O O Si O O O O O Si Si O O Si O O O O O Si Si O O O O O O Si Si O Si O O O Si Si O O Si O O Si O O Hf Hf O O O O O O O O O Hf Hf O Hf O Hf Hf Hf Hf O O Hf O Hf O O O O O O O O Hf Hf O Hf Hf Hf O O O Hf O O O O O O Hf O Hf O O O O O O Hf Hf O O O Hf O O O O Hf Hf O Po O O O Po Dy Po Dy O O Dy O O O O Dy O O Po O O", "tags": "1011000011011110101110010000111011011111000100010111010000001110010100101121121211222112121112222122121112122222112222212112111112122121111222121111111111111111111111", "positions_angstrom": [[3.13, 8.223, 9.866], [8.443, 6.073, 7.608], [6.148, 5.083, 12.118], [5.246, 1.206, 9.153], [9.724, 2.888, 8.089], [2.887, 0.908, 7.794], [4.263, 3.494, 6.762], [10.034, 6.24, 5.598], [0.757, 9.31, 9.902], [3.652, 2.351, 15.901], [4.219, 4.968, 6.095], [10.027, 6.582, 9.912], [3.736, 1.722, 8.942], [3.632, 4.242, 12.035], [5.397, 4.111, 17.914], [7.697, 0.242, 5.619], [0.79, 6.085, 10.831], [8.454, 5.959, 5.975], [7.265, 1.234, 10.993], [7.598, 4.306, 15.516], [4.566, 5.577, 11.952], [3.634, 6.554, 7.956], [2.22, 6.694, 5.792], [0.576, 4.807, 11.72], [1.938, 1.7, 6.707], [7.77, 4.581, 5.384], [6.352, 8.117, 5.879], [4.83, 7.526, 5.734], [7.7, 5.338, 9.897], [6.057, 0.428, 10.325], [8.278, 3.514, 11.564], [3.028, 2.708, 6.006], [8.917, 8.83, 8.768], [9.036, 5.624, 9.035], [8.655, 2.882, 6.902], [9.21, 2.052, 9.406], [4.037, 6.674, 13.013], [8.269, 7.57, 14.285], [3.016, 1.554, 10.432], [8.654, 2.076, 10.956], [7.491, 9.409, 8.262], [9.236, 10.458, 5.175], [0.541, 7.594, 7.693], [1.942, 8.71, 10.823], [6.641, 9.567, 5.146], [3.904, 3.24, 8.354], [10.012, 4.357, 8.724], [6.676, 9.638, 9.624], [6.643, 8.289, 7.461], [3.386, 6.65, 9.51], [7.644, 5.012, 11.496], [2.477, 9.823, 11.837], [7.672, 0.173, 7.253], [5.202, 2.274, 19.745], [0.144, 10.117, 7.46], [0.609, 8.67, 5.292], [5.844, 3.1, 6.591], [0.024, 8.908, 8.541], [0.727, 7.261, 6.092], [7.322, 1.73, 5.067], [9.074, 6.283, 13.742], [2.033, 5.822, 9.816], [0.151, 6.518, 14.057], [1.306, 0.767, 5.535], [0.179, 10.134, 5.83], [3.503, 0.581, 11.763], [0.671, 2.4, 7.508], [8.612, 6.112, 12.182], [3.73, 6.478, 6.359], [7.495, 7.1, 5.333], [4.99, 0.044, 11.471], [7.357, 3.101, 5.973], [7.627, 5.992, 19.473], [2.653, 9.18, 15.555], [7.584, 7.618, 22.969], [1.309, 4.139, 19.223], [7.927, 5.579, 16.473], [8.732, 2.368, 23.397], [7.737, 9.398, 19.589], [9.058, 4.119, 21.584], [7.869, 7.858, 17.6], [5.996, 9.44, 15.624], [3.482, 5.864, 23.395], [1.085, 4.115, 21.391], [1.046, 9.367, 23.35], [6.709, 0.722, 15.795], [3.98, 2.434, 18.048], [8.734, 9.366, 23.397], [6.825, 4.022, 19.341], [6.333, 4.12, 21.384], [6.456, 7.682, 19.257], [6.492, 0.558, 19.253], [1.332, 7.528, 19.268], [7.585, 4.118, 22.971], [3.488, 9.371, 23.394], [6.292, 9.369, 23.338], [4.924, 9.37, 21.864], [10.399, 7.725, 17.828], [10.176, 9.368, 21.875], [3.487, 2.368, 23.393], [2.465, 5.812, 19.622], [3.804, 4.118, 21.576], [2.392, 9.324, 19.144], [7.991, 10.933, 17.46], [2.714, 7.337, 17.648], [3.808, 7.618, 21.584], [7.727, 2.137, 19.36], [4.924, 2.37, 21.864], [7.588, 0.616, 22.97], [1.043, 2.369, 23.352], [10.175, 2.369, 21.876], [2.337, 4.116, 22.974], [9.212, 9.36, 18.222], [10.517, 10.894, 17.7], [9.057, 7.621, 21.579], [6.287, 5.869, 23.341], [2.337, 7.618, 22.975], [6.334, 7.616, 21.382], [1.086, 7.621, 21.39], [0.564, 10.192, 14.052], [3.807, 0.621, 21.577], [5.136, 5.99, 19.786], [1.497, 2.949, 14.161], [2.342, 0.617, 22.976], [2.698, 0.732, 17.557], [9.123, 6.038, 18.099], [8.662, 4.06, 18.363], [5.479, 1.013, 17.483], [10.467, 2.372, 19.526], [1.04, 5.872, 23.342], [4.594, 6.122, 10.404], [8.73, 5.871, 23.394], [4.921, 5.867, 21.866], [3.959, 5.742, 18.198], [6.291, 2.371, 23.338], [5.193, 9.352, 19.612], [10.413, 5.89, 19.779], [9.201, 2.191, 17.795], [3.262, 1.491, 13.028], [9.06, 0.618, 21.584], [1.086, 0.617, 21.395], [6.335, 0.617, 21.384], [1.355, 0.644, 19.249], [10.171, 5.871, 21.87], [10.471, 9.391, 19.802], [3.658, 9.208, 17.378], [2.518, 5.448, 15.256], [2.485, 2.353, 19.492], [1.302, 7.464, 11.682], [0.73, 4.446, 15.485], [2.256, 7.32, 14.209], [9.357, 10.089, 13.157], [1.802, 3.11, 12.083], [0.43, 5.056, 17.521], [0.402, 2.601, 16.542], [1.711, 1.051, 15.51], [7.904, 2.83, 16.119], [9.754, 1.343, 11.923], [2.817, 4.108, 17.775], [8.388, 0.412, 14.607], [6.68, 7.414, 15.78], [6.043, 4.595, 15.087], [8.627, 4.749, 14.286], [4.538, 3.252, 14.353], [5.887, 1.814, 14.31], [5.299, 7.222, 17.523]]}, "notes_on_the_results": {"known_limit": "Where our DFT code holds a lanthanide's 4f shell in the core, it uses pslibrary's PAW files with an added f projector. That projector was set by agreement with VASP, so a repeat in VASP isn't wholly independent. "}, "run_times": ["melt and quench of 2 cells with the learned potential PET-MAD, 64 runs (166 atoms): 2,064 to 7,037 s each on 4 vCPUs (AMD EPYC, Intel Xeon).", "r²SCAN relaxation in our DFT code, 128 runs (166 atoms): 518 to 2,985 s each on 16 vCPUs (AMD EPYC, Intel Xeon).", "HSE06 single point in our DFT code, 4 runs (166 atoms): 875 to 1,582 s each on 16 vCPUs (AMD EPYC, Intel Xeon)."]}